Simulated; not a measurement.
{"formula": "SnTe2", "space_group": "P6_3mc", "property": "Mössbauer parameters", "of": {"nucleus": "119Sn"}, "method": {"name": "r²SCAN+rVV10", "program": "dft", "known_error": "In our tests its isomer shifts missed 27 measured ones by 0.12 mm/s on average, and its splittings were typically a quarter off, and too large for tin(II)."}, "notes": ["The parameters are for atoms at rest. Velocities are for the γ ray of 23.87 keV. The splitting has the sign of eQVzz, for the excited level's tabulated quadrupole moment Q of −132 mb (Stone, IAEA, INDC(NDS)-0833, 2021).", "The isomer shift is against CaSnO₃ or SnO₂, from the density at the nucleus by a straight line that is fitted to the measured shifts of 27 sites. How well it ranks similar crystals hasn't been tested.", "Spin–orbit coupling is left out, which can move the gradients at and beside Sn and Te. In our tests it moved some heavy elements' by next to nothing, and Bi's in Bi₂Se₃ by over half."], "values": {"sites": {"Sn": {"isomer_shift_mm_per_s": 1.91, "quadrupole_splitting_mm_per_s": -0.07, "Vzz_1e21_V_per_m2": 0.87, "asymmetry": 0, "Vzz_axis": "along c"}}}, "structure": {"cell": {"a": 4.155, "c": 12.711}, "sites": [["Sn", "2b", "1/3", "2/3", 0], ["Te", "2a", 0, 0, 0.1384], ["Te", "2b", "1/3", "2/3", 0.3633]], "relaxed_in": "r²SCAN+rVV10", "starting_structure": "a calculated one from the Open Quantum Materials Database"}, "ground_state": {"method": "r²SCAN+rVV10", "program": "dft", "energy_above_hull_meV_per_atom": 43, "magnetic_order": "none"}, "notes_on_the_results": {"notes": ["By Löwdin's projections, Sn's valence shell holds 1.46 s and 2.29 p electrons, of which the p orbital along the axis of Vzz holds 0.76 electrons, and the two across it 0.77 each on average. These counts move charge from anions to cations, so they compare only between sites with like neighbours, and to about 0.03 electron. In our tests an imbalance of under 0.2 electron followed the gradient poorly. In a few test crystals an s electron was worth about +3.6 mm/s of shift, and a p electron −0.4."]}, "run_times": {"this_property": ["r²SCAN+rVV10 single point with electric field gradients (6 atoms, 2,800 k-points): 15 s on 16 vCPUs (Intel Xeon).", "r²SCAN+rVV10 single point with electric field gradients (6 atoms, 1,125 k-points): 37 s on 4 vCPUs (Intel Xeon).", "r²SCAN+rVV10 single point (6 atoms, 576 k-points): 42 s on 4 vCPUs (Intel Xeon).", "Together these used 9.3 vCPU-minutes."]}}